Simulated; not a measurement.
{"formula": "RhAu4", "space_group": "I4/m", "property": "Mössbauer parameters", "of": {"nucleus": "197Au"}, "method": {"name": "r²SCAN", "program": "dft", "known_error": "Those of linear gold(I) were 11 to 38% too small, and those of square-planar gold(III) up to 1.9 mm/s off, most of all where the measured one is near zero."}, "notes": ["Spin–orbit coupling is left out, which can move the gradients at and beside Au. In our tests it moved some heavy elements' by next to nothing, and Bi's in Bi₂Se₃ by over half.", "Where the asymmetry is near 1, the signs and Vzz's axis say little."], "structure": {"cell": {"a": 6.394, "c": 4.093}, "sites": [["Rh", "2a", 0, 0, 0], ["Au", "8h", 0.2026, 0.3977, 0]], "relaxed_in": "r²SCAN", "starting_structure": "a calculated one from the Alexandria database"}, "values": {"sites": {"Au": {"isomer_shift_mm_per_s": null, "quadrupole_splitting_mm_per_s": 0.23, "Vzz_1e21_V_per_m2": 1.95, "asymmetry": 0.93, "Vzz_axis": "at right angles to c"}}}, "ground_state": {"method": "r²SCAN", "program": "dft", "energy_above_hull_meV_per_atom": 95, "magnetic_order": "none"}, "notes_on_the_results": {"notes": ["The parameters are for atoms at rest. Velocities are for the γ ray of 77.3 keV. The splitting has the sign of eQVzz, for the ground level's tabulated quadrupole moment Q of +547 mb (Stone, IAEA, INDC(NDS)-0833, 2021).", "At Au the isomer shift comes out as −0.22 mm/s.", "By Löwdin's projections in the DFT code, Au's d orbitals hold 9.74 electrons, and dxy + dx²−y² − (dxz + dyz)/2 − dz² is 0.00, with z along the axis of Vzz. These counts move charge from anions to cations, so they compare only between sites with like neighbours, and to about 0.03 electron. A positive imbalance makes Vzz more positive, but uneven p orbitals, which aren't counted, often outweigh it.", "The isomer shift is against a source in Pt, from the density at the nucleus by a straight line that is fitted to the measured shifts of 12 sites. It misses those by nearly a fifth of their range, so the shift isn't given as a value."]}, "run_times": {"this_property": ["r²SCAN single point with electric field gradients (5 atoms, 4,860 k-points): 79 s on 4 vCPUs (Intel Xeon).", "r²SCAN single point with electric field gradients on a coarser k-mesh as a check (5 atoms, 2,592 k-points): 51 s on 4 vCPUs (Intel Xeon).", "r²SCAN single point (5 atoms, 1,215 k-points): 24 s on 4 vCPUs (Intel Xeon).", "Together these used 10 vCPU-minutes."]}}